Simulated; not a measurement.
{"formula": "SrCo2Al9", "space_group": "I4_1/amd", "property": "plasma frequency and Fermi velocity", "method": {"name": "r²SCAN", "program": "The DFT code and BoltzTraP2 26.3.1", "known_error": "In our tests on 28 metals, its plasma frequencies missed the measured ones by 13% in the median and were mostly too high, most of all in the magnets Fe and FeSn, at 1.7 and 2.6 times the measured."}, "notes": ["BoltzTraP2 interpolated the bands from 943 irreducible k-points. The sums over the Fermi surface are at 300 K, without spin–orbit coupling. The plasma frequency is Drude's, unscreened. All electrons are taken to have one mean free path λ, which isn't calculated. Correlations that make electrons heavier are left out.", "The remaining notes are on the crystal's structure and ground state.", "r²SCAN puts the magnetic metals Cr, Fe and Co too low in energy beside many of their compounds, so one that has been made can seem unstable, most of all where that element is among its competing phases."], "caution": "The crystal's structure or ground state is in some doubt; see the notes after the results.", "values": {"plasma_frequency_eV": 2.23, "rms_fermi_velocity_1e5_m_per_s": 2.67, "resistivity_times_mean_free_path_1e-16_ohm_m2": 28.8, "lowest_plasma_frequency_eV": 1.68, "highest_plasma_frequency_eV": 3.05, "resistivity_times_mean_free_path_along_best_axis_1e-16_ohm_m2": 16.3, "resistivity_times_mean_free_path_along_worst_axis_1e-16_ohm_m2": 46.6}, "structure": {"origin_choice": 2, "cell": {"a": 10.606, "c": 6.851}, "sites": [["Sr", "4a", 0, 0.75, 0.125], ["Co", "8d", 0, 0, 0.5], ["Al", "4b", 0, 0.25, 0.375], ["Al", "32i", 0.1233, 0.0518, 0.1946]], "relaxed_in": "r²SCAN", "starting_structure": "a calculated one from the Alexandria database"}, "ground_state": {"method": "r²SCAN", "program": "dft", "energy_above_hull_meV_per_atom": 89, "magnetic_order": "none"}, "notes_on_the_results": {"notes": ["The plasma frequency is 1.68 eV in the ab plane and 3.05 along c, with a root mean square of 2.23. On their own k-mesh, these sums have 0.43 states per eV and atom at the Fermi level.", "The resistivity times λ is 46.6 × 10⁻¹⁶ Ω m² in the ab plane and 16.3 along c, with a harmonic mean of 28.8.", "The remaining notes are on the crystal's structure and ground state.", "The crystal lies 89 meV per atom above another structure of this formula, one from the Materials Project in space group P6/mmm."]}, "run_times": {"this_property": ["r²SCAN single point with band energies, 9 runs (24 atoms, 160 k-points): from 6 s (bands at 36 k-points) to 86 s (bands at 943 k-points) on 16 vCPUs, summing to 6.6 min.", "BoltzTraP2, band interpolation and Boltzmann transport, 5 runs (24 atoms): from 2 s (9 bands, 36 irreducible k-points) to 11 s (9 bands, 943 irreducible k-points) on 4 vCPUs (AMD EPYC), summing to 25 s.", "Together these used 1.8 vCPU-hours."]}}